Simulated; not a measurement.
{"formula": "Zr2N2Te", "space_group": "Immm", "property": "spin–orbit splittings at the band edges", "method": {"name": "r²SCAN with spin–orbit coupling", "program": "dft", "known_error": "In our tests on 11 semiconductors with no atom heavier than tellurium, r²SCAN's split-off energies were typically 5% under the measured ones (in Carrier and Wei, arXiv:cond-mat/0403409), while its gaps are usually too narrow, and its spin splittings have had only one test against measurement (Sakano et al., arXiv:1205.3005)."}, "notes": ["The bands, and so the gap, were made self-consistent with spin–orbit coupling, with no atom moved.", "The crystal has an inversion, which with time reversal keeps every level twofold, so no band's spins are split.", "Coordinates of k are in the reciprocal axes of the conventional cell."], "caution": "The crystal's structure or ground state is in some doubt; see the notes after the results.", "structure": {"cell": {"a": 3.742, "b": 4.121, "c": 12.75}, "sites": [["Zr", "4i", 0, 0, 0.1831], ["N", "4j", 0.5, 0, 0.2679], ["Te", "2b", 0, 0.5, 0.5]], "relaxed_in": "r²SCAN", "starting_structure": "a calculated one from the Alexandria database"}, "values": {"r²SCAN_gap_without_the_coupling_eV": 0.69, "r²SCAN_gap_with_the_coupling_eV": 0.69, "valence_top_at": "near k = (0.44, 0, 0.06)", "conduction_bottom_at": "Γ", "valence_spin_splitting_meV": 0, "valence_spin_splitting_coefficient_α_eV_Å": 0, "conduction_spin_splitting_meV": 0, "conduction_spin_splitting_coefficient_α_eV_Å": 0}, "ground_state": {"method": "r²SCAN", "program": "dft", "energy_above_hull_meV_per_atom": 18, "magnetic_order": "none"}, "notes_on_the_results": {"notes": ["Without the coupling, neither edge is a threefold level that lies clear of the other bands, so no split-off energy is given.", "The remaining notes are on the crystal's structure and ground state.", "The crystal lies 18 meV per atom above another structure of this formula, one built by analogy with a form of Zr₂N₂Se, in space group P6_3/mmc.", "Without spin–orbit coupling, a narrow gap in r²SCAN of a compound of Sb, Te, Hg or Tl can be too wide as well as too narrow."]}, "run_times": {"this_property": ["r²SCAN+SOC single point with band energies (5 atoms, 147 k-points, with a search for the band edges over many further k-points): 10 s on 16 vCPUs (Intel Xeon)."]}}